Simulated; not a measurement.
{"formula": "FeP2", "space_group": "Pnnm", "property": "Seebeck coefficient against doping and temperature", "of": {"carriers": "holes"}, "method": {"name": "Boltzmann equation at a constant relaxation time, on HSE06's bands with spin–orbit coupling, as our own script fitted them to its levels and r²SCAN's", "program": "The DFT code and BoltzTraP2 26.3.1", "known_error": "In our tests on 16 doped crystals with gaps under 1 eV in r²SCAN, it missed 66 measured coefficients by 20 μV/K in the median, and nine in ten by under 70."}, "notes": ["BoltzTraP2 interpolated the bands from 519 k-points that symmetry leaves distinct, and misses further points near the edges by about 2 meV.", "Each mass is that of one parabolic band with as many holes and the same conductivity or Seebeck coefficient.", "The values without an axis are for grains of all orientations side by side.", "While one sign of carrier conducts, the coefficient depends on how the relaxation time changes with energy, and not on its length. The second set of values has scattering in proportion to the density of states, which in doped crystals missed measurements by more, nearly always falling short, and sometimes had the wrong sign.", "Doping only moves the Fermi level in the static crystal's bands, which is crude at 10²¹ per cm³. Phonon drag and polarons are left out, and whether the crystal can be so doped or so heated isn't calculated."], "caution": "Some of these results are doubtful; see the notes after them.", "values": {"net_doping_per_cm3": [1e+18, 1e+19, 1e+20, 1e+21], "seebeck_coefficient_microvolt_per_K": {"300 K": [555, 359, 181, 90], "600 K": [694, 496, 306, 154], "900 K": [772, 574, 379, 201]}, "seebeck_coefficient_with_scattering_by_density_of_states_microvolt_per_K": {"300 K": [467, 274, 107, 3], "600 K": [582, 385, 195, 54], "900 K": [658, 461, 266, 101]}, "seebeck_coefficient_by_axis_microvolt_per_K": {"a": {"300 K": [548, 352, 172, 81], "600 K": [678, 480, 290, 139], "900 K": [753, 556, 361, 185]}, "b": {"300 K": [559, 363, 186, 94], "600 K": [701, 504, 313, 159], "900 K": [778, 580, 384, 204]}, "c": {"300 K": [549, 353, 174, 85], "600 K": [686, 488, 299, 153], "900 K": [770, 574, 379, 205]}}, "conductivity_over_relaxation_time_1e18_per_ohm_m_s": {"300 K": [0.05, 0.5, 4.9, 37], "600 K": [0.041, 0.41, 4.0, 33], "900 K": [0.033, 0.33, 3.3, 29]}, "conductivity_over_relaxation_time_by_axis_1e18_per_ohm_m_s": {"a": {"300 K": [0.034, 0.34, 3.2, 21], "600 K": [0.025, 0.25, 2.4, 18], "900 K": [0.019, 0.18, 1.8, 15]}, "b": {"300 K": [0.091, 0.91, 8.9, 73], "600 K": [0.077, 0.77, 7.6, 66], "900 K": [0.065, 0.65, 6.4, 58]}, "c": {"300 K": [0.027, 0.26, 2.5, 17], "600 K": [0.02, 0.2, 1.9, 16], "900 K": [0.016, 0.16, 1.6, 14]}}, "undoped_seebeck_coefficient_microvolt_per_K": {"900 K": 155}, "undoped_seebeck_coefficient_with_scattering_by_density_of_states_microvolt_per_K": {"900 K": -2}, "undoped_seebeck_coefficient_by_axis_microvolt_per_K": {"a": {"900 K": -241}, "b": {"900 K": 844}, "c": {"900 K": -429}}, "undoped_conductivity_over_relaxation_time_1e18_per_ohm_m_s": {"900 K": 0.0011}, "undoped_conductivity_over_relaxation_time_by_axis_1e18_per_ohm_m_s": {"a": {"900 K": 0.00092}, "b": {"900 K": 0.0014}, "c": {"900 K": 0.001}}, "undoped_carriers_of_each_sign_per_cm3": {"900 K": 1.9e+16}, "fermi_level_below_the_valence_band_top_eV": {"300 K": [-0.09, -0.03, 0.04, 0.17], "600 K": [-0.26, -0.14, -0.02, 0.14], "900 K": [-0.47, -0.29, -0.11, 0.09]}, "conductivity_mass_in_electron_masses": {"300 K": [0.56, 0.56, 0.58, 0.76], "600 K": [0.69, 0.69, 0.71, 0.84], "900 K": [0.85, 0.85, 0.87, 0.96]}, "seebeck_mass_in_electron_masses": {"300 K": [1.6, 1.6, 1.7, 3.2], "600 K": [2.4, 2.4, 2.5, 3.2], "900 K": [2.9, 2.9, 2.9, 3.2]}, "highest_power_factor_over_relaxation_time_1e10_W_per_m_K2_s": {"300 K": 30, "600 K": 79, "900 K": 120}, "doping_at_that_power_factor_per_cm3": {"300 K": 1e+21, "600 K": 1e+21, "900 K": 1e+21}, "seebeck_coefficient_at_that_power_factor_microvolt_per_K": {"300 K": 90, "600 K": 154, "900 K": 201}, "with_a_coefficient_of_at_least_100_microvolt_per_K": {"highest_power_factor_over_relaxation_time_1e10_W_per_m_K2_s": {"300 K": 27}, "doping_at_that_power_factor_per_cm3": {"300 K": 7e+20}, "seebeck_coefficient_at_that_power_factor_microvolt_per_K": {"300 K": 101}}, "gap_of_these_bands_eV": 1.54}, "structure": {"cell": {"a": 4.928, "b": 5.633, "c": 2.718}, "sites": [["Fe", "2a", 0, 0, 0], ["P", "4g", 0.1713, 0.3692, 0]], "relaxed_in": "r²SCAN", "starting_structure": "a calculated one from the Materials Project"}, "ground_state": {"method": "r²SCAN", "program": "dft", "energy_above_hull_meV_per_atom": 0, "magnetic_order": "none"}, "notes_on_the_results": {"notes": ["The bands are r²SCAN's, corrected by a fit to HSE06's own levels at 93 k-points. Near the edges the fit misses a point that is left out of it by about 16 meV, on average.", "The bands have a gap of 1.54 eV, against a gap of 0.66 eV in r²SCAN with spin–orbit coupling.", "Within 0.3 eV of their top, the valence bands have maxima at the zone-boundary point k = (0, 0.5, 0.5) (one valley, shared by 2 bands), at the zone-boundary point k = (0.5, 0.5, 0.5) (one valley, shared by 2 bands, 0.02 eV lower), at a point near k = (0, 0.36, 0.25) (4 valleys, 0.14 eV lower) and at a point near k = (0.5, 0.5, 0.15) (2 valleys, shared by 2 bands, 0.14 eV lower). Here k is in the reciprocal axes of the conventional cell. Valleys with a barrier of under 15 meV between them count as one.", "The undoped values hang on the gap, and the coefficient above all on the assumption that electrons and holes have the same relaxation time. At 900 K the two sets disagree even in its sign, so the bands alone don't settle it. At 900 K they hold only for a perfect crystal, since a real one's defects can outnumber so few carriers. At 300 and 600 K the gap is too wide for the sums to give them.", "The highest power factor is sought among the dopings of 10¹⁷ to 10²¹ per cm³ that give the coefficient the carriers' own sign, and leave the Fermi level within 0.5 eV of the gap. At 300, 600 and 900 K it is still rising at one of those limits. At 300 K its coefficient is under 100 μV/K in size, so the carriers' own conduction of heat would leave a poor thermoelectric.", "The remaining notes are on the crystal's structure and ground state.", "At its size, the gap in r²SCAN is typically 20 to 40% too narrow, by our tests, and can be under half the real one."]}, "run_times": {"this_property": ["r²SCAN+SOC single point with band energies, 7 runs (6 atoms, 270 k-points): from 7 s (bands at 28 k-points) to 13 s (bands at 161 k-points) on 16 vCPUs (AMD EPYC), summing to 70 s.", "r²SCAN+SOC single point with band energies (6 atoms, 270 k-points, bands at 21 k-points): 12 s on 4 vCPUs (AMD EPYC).", "Gaussian-process model of a hybrid's correction to the bands, 4 runs: 2 to 3 s each on 4 vCPUs (AMD EPYC), summing to 9 s.", "HSE06+SOC single point with band energies, 3 runs (6 atoms, 108 k-points, light settings): from 39 s (bands at 20 k-points) to 54 s (bands at 25 k-points) on 16 vCPUs (AMD EPYC), summing to 2.4 min.", "BoltzTraP2, band interpolation and Boltzmann transport (6 atoms, 7 bands, 519 irreducible k-points): 42 s on 4 vCPUs (AMD EPYC).", "BoltzTraP2, band interpolation and search for valleys (6 atoms, 7 bands, 519 irreducible k-points): 37 s on 4 vCPUs (AMD EPYC).", "Together these used 64 vCPU-minutes."]}}